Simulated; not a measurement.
{"formula": "Ag2HgSnS4", "space_group": "Pmn2_1", "property": "spontaneous polarisation and its reversal", "method": {"name": "r²SCAN+rVV10, with a search for a non-polar structure from which the Berry phase could be followed, at 0 K", "program": "The DFT code, with our own scripts for that search", "known_error": "In our tests on eight crystals a second program repeated the reference's energy within about 4 meV per atom, but those references all had sound paths to their crystals, and lay less than 200 meV per atom above them."}, "notes": ["The reference was relaxed with its symmetry held, and is given with its own axes, origin and order of sites.", "The search went on to far references, which take a large shear, or a shift of over 1.2 Å for some atom or 0.56 Å as a root mean square.", "Of six far references that were found, DFT was given only the two that a learned potential, PET-OMat, chose after relaxing each itself. No value here is the potential's.", "The values leave out spin–orbit coupling.", "The remaining notes are on the crystal's structure and ground state.", "r²SCAN+rVV10 puts Cu's and Ag's filled d levels too high, so such a compound's gap is typically 0.6 to 1.1 eV too narrow, and can close."], "caution": "Some of these results are doubtful; see the notes after them.", "structure": {"cell": {"a": 8.003, "b": 7.174, "c": 6.772}, "sites": [["Ag", "4b", 0.2545, 0.1692, 0], ["Hg", "2a", 0, 0.647, 0.0154], ["Sn", "2a", 0, 0.3323, 0.5142], ["S", "2a", 0, 0.3208, 0.158], ["S", "2a", 0, 0.6474, 0.6361], ["S", "4b", 0.243, 0.1636, 0.6296]], "relaxed_in": "r²SCAN+rVV10", "starting_structure": "a calculated one from the Materials Project"}, "values": {"spontaneous_polarisation_μC_per_cm2": null, "switching_barrier_upper_bound_meV_per_atom": null, "polar_well_depth_upper_bound_meV_per_atom": null, "ideal_switching_field_upper_bound_MV_per_cm": null, "reference_energy_above_the_crystal_meV_per_atom": 119, "reference_structure": {"space_group": "Pmmn", "origin_choice": 2, "cell": {"a": 5.686, "b": 8.078, "c": 8.016}, "sites": [["Ag", "4e", 0.25, 0.5257, 0.1593], ["Hg", "2a", 0.25, 0.25, 0.63], ["Sn", "2b", 0.25, 0.75, 0.6872], ["S", "2a", 0.25, 0.25, 0.3216], ["S", "2b", 0.25, 0.75, 0.3879], ["S", "4e", 0.25, 0.0054, 0.8445]]}}, "ground_state": {"method": "r²SCAN+rVV10", "program": "dft", "energy_above_hull_meV_per_atom": 17, "magnetic_order": "none"}, "notes_on_the_results": {"notes": ["No polarisation or barrier is given. The reference is a non-polar structure halfway to the reversed crystal, but it has no gap, or one under 0.15 eV, in r²SCAN+rVV10 (whose gaps are usually too narrow). Each atom is taken straight to a nearby place of its kind in the reversed copy, so routes on which a group turns far, and most on which layers slide, aren't tried.", "With no path to it, a reference this high says little of how firmly the crystal is polar, and no depth is given for the polar well.", "A far one, in space group Pmna, lies 128 meV per atom above the crystal. It gives no polarisation, since it has no gap, or one under 0.15 eV, in r²SCAN+rVV10 (whose gaps are usually too narrow)."]}, "run_times": {"this_property": ["r²SCAN+rVV10 relaxation, 5 runs (16 atoms): from 23 s (120 k-points, 6 steps) to 48 s (54 k-points, 18 steps) on 16 vCPUs (AMD EPYC), summing to 2.5 min.", "r²SCAN+rVV10 single point, 4 runs (16 atoms): from 10 s (120 k-points) to 15 s (256 k-points) on 16 vCPUs (AMD EPYC), summing to 51 s.", "The learned potential PET-OMat, screening of polarisation-switching paths (16 atoms, 6 paths): 47 s on 4 vCPUs (AMD EPYC).", "r²SCAN+rVV10 single point with band energies, 4 runs (16 atoms, 128 k-points): from 14 s (bands at 19 k-points) to 35 s (bands at 393 k-points) on 16 vCPUs (AMD EPYC), summing to 88 s.", "Together these used 80 vCPU-minutes."]}}